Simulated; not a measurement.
{"formula": "CoPtP", "space_group": "F-43m", "property": "Bader charges", "method": {"name": "r²SCAN, with Bader's analysis of the density", "program": "our DFT code", "known_error": "In our tests on over 100 crystals, our DFT code's and VASP's mean charges of an element differed by 0.01 e in the median, and by about 0.3 e at most, in perchlorates, where our DFT code's match a calculation with all the electrons."}, "notes": ["A Bader charge is not an oxidation state: in a salt it's usually smaller, and in an alloy it also counts how the atoms share the space.", "Our own script averages the atoms' charges, and gives any maximum of the density on a bond between two like atoms of a non-metal or metalloid to those atoms.", "Electrons between the atoms, as in an electride, count as an atom's unless the density has a maximum there.", "The values leave out spin–orbit coupling.", "The remaining notes are on the crystal's structure and ground state.", "r²SCAN puts the magnetic metals Cr, Fe and Co too low in energy beside many of their compounds, so one that has been made can seem unstable, most of all where that element is among its competing phases.", "r²SCAN can give a metal moments that are too large, or that the real one lacks, and can choose the wrong order."], "caution": "The crystal's structure or ground state is in some doubt; see the notes after the results.", "structure": {"cell": {"a": 5.448}, "sites": [["Co", "4a", 0, 0, 0], ["Pt", "4b", 0.5, 0.5, 0.5], ["P", "4c", 0.25, 0.25, 0.25]], "relaxed_in": "r²SCAN", "starting_structure": "a calculated one from the Alexandria database"}, "values": {"mean_charges_e": {"Co": 0.44, "Pt": -0.45, "P": 0.01}, "mean_basin_volumes_Å3": {"Co": 10.4, "Pt": 18.1, "P": 11.9}}, "ground_state": {"method": "r²SCAN", "program": "our DFT code", "energy_above_hull_meV_per_atom": 64, "magnetic_order": "antiferromagnetic"}, "notes_on_the_results": {"notes": ["The remaining notes are on the crystal's structure and ground state.", "Another structure of this formula, one built by analogy with a form of CoPdP, in space group P4/nmm, lies 14 meV per atom below the crystal."]}, "run_times": {"this_property": ["Our DFT code, r²SCAN single point with Bader charges (6 atoms, 3,456 k-points, spin-polarised): 50 s on 16 vCPUs (Intel Xeon)."]}}